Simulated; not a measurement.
{"material": "amorphous SiO₂/largely crystalline HfO₂ with an oxide layer of U", "family": "dipole layers between amorphous silica and largely crystalline hafnia", "design": {"dopant": "U", "codopant": null, "share": 50}, "added_cations_1e14_per_cm2": {"U": 7.26}, "method": "Learned potentials made this structure. NEP89 quenched the two films, and PET-MAD relaxed them, and then, with every mass set to 25 u, melted the middle of the stack at 5000 K, held it at 3200 K for 4.5 ps, cooled it to 1400 K in 9 ps and then to 100 K, and relaxed it. r²SCAN at 500 eV (PAW, Γ point, dipole correction) then relaxed it for up to 12 steps, towards 0.12 eV/Å. Atoms tagged 0 stayed where the potentials put them, and those tagged 2 moved as one body. The undoped stacks' and crystalline oxides' values were calculated beforehand in the DFT code, with the same PAW files. A threshold shift is the vacuum step of a blank, which is the same stack with a layer of HfO₂, less this stack's.", "check_against_measurements": "This method missed its check: for six elements, differences between mean shifts were 0.32 V off, where 0.25 was allowed and predicting no change gives 0.44. That supports a large change's direction, and not its size. The other quantities are unchecked. No measured shift was compared for U.", "limits": "There is no silicon channel, gate metal or fixed charge, and the layer was put at the interface by hand. The potentials have no explicit long-range electrostatics. PET-MAD's energies favour large dipoles more than r²SCAN's do, so it probably exaggerates differences between layers. The slab's free faces can set its gap. The melt's height is fixed by an assumed volume for each oxide, which the added thickness mostly repeats.", "note": "This is one small glass. Its step scatters from glass to glass by 0.6 to 1.2 V, depending on the layer, so only the mean of many is a prediction. A state's shares are as the DFT code divides it among the atoms, and another division would give other shares.", "zero_of_the_shifts": "The blank only adds HfO₂ to HfO₂, which should shift nothing, yet its vacuum step lies 0.26 ± 0.05 V from that of the stack with no layer, for an unknown cause. So the zero of these shifts is unsure by about that much, and those from the blank were mostly more negative than the measured ones.", "threshold_shift_of_all_cells_V": {"mean": -0.264, "standard_error": 0.067, "cells": 119, "mean_from_the_stack_with_no_layer": -0.005}, "r2SCAN": {"vacuum_step_hafnia_less_silica_eV": -1.34, "slab_gap_eV": 1.539, "highest_filled_state_shares": {"O": 0.93, "Si": 0.0, "Hf": 0.05, "U": 0.01}, "lowest_empty_state_shares": {"O": 0.1, "Si": 0.0, "Hf": 0.0, "U": 0.9}, "threshold_shift_V": -0.074, "largest_force_left_eV_per_angstrom": 0.094, "dopants": {"U": {"effective_coordination_number": 4.51, "oxygen_bond_angstrom": 2.021, "share_of_its_oxygens_on_Si": 0.19, "share_of_its_oxygens_on_Hf": 0.58}}, "Si_O_Si_bridges": 44, "oxygens_on_one_Si": 8, "O_O_bonds": 0}, "structure_from_the_learned_potentials": {"cell_angstrom": [10.5, 10.5, 31.0], "elements": "O O O O O Si Si O Si Si Si O Si Si O O O Si O Si Si O O Si Si Si O O O O O Si O O O O O O O O Si O O O Si O O O O O O O O Si O O O Si Si O Si Si Si O Si O Si O O O O O Hf O O O Hf O Hf O O O O O O O Hf O O O Hf Hf O O O O Hf O O O O O O Hf Hf O Hf O Hf O O Hf O O Hf Hf O O Hf O Hf O Hf O Hf O Hf O O Hf O Hf O O Hf O O O O O O O Hf Hf O U O O O O O O O U O O O O U O U O O U O O U O U O O U O O O O", "tags": "10101100000011110010110100110001001100111010000101011100101101001011011021122222121211221221222121211111111222211122211221121112221212122121121111111111111111111111111111111111", "positions_angstrom": [[9.455, 7.47, 10.485], [6.463, 9.793, 5.468], [6.402, 8.1, 18.062], [7.145, 3.904, 5.849], [9.25, 10.417, 19.252], [9.384, 0.786, 9.262], [5.062, 9.721, 6.306], [4.737, 3.018, 6.392], [2.286, 0.317, 6.385], [1.471, 7.931, 7.654], [6.609, 5.971, 8.741], [3.157, 4.156, 8.122], [2.425, 5.136, 12.319], [8.122, 6.29, 14.063], [1.214, 8.102, 9.236], [4.805, 4.227, 15.751], [5.326, 6.929, 8.366], [5.747, 4.28, 6.583], [3.366, 6.879, 16.883], [3.699, 2.698, 7.582], [0.172, 8.558, 10.387], [4.997, 2.802, 11.232], [3.79, 0.089, 5.75], [6.281, 4.186, 15.039], [8.681, 3.822, 6.417], [6.807, 9.943, 8.735], [10.028, 10.022, 10.05], [5.59, 9.761, 12.58], [4.597, 8.189, 6.196], [6.177, 4.528, 8.134], [0.676, 4.201, 8.76], [3.994, 1.936, 10.301], [8.748, 3.639, 8.036], [8.982, 10.395, 5.529], [1.138, 4.451, 13.0], [7.026, 6.109, 10.289], [1.889, 9.407, 7.097], [8.011, 6.479, 8.02], [9.756, 2.21, 9.956], [7.746, 0.665, 9.261], [2.157, 4.064, 9.456], [4.516, 2.015, 8.8], [4.937, 1.145, 15.987], [9.978, 0.842, 7.745], [9.97, 1.032, 6.129], [5.452, 10.163, 7.845], [8.366, 7.775, 5.706], [2.496, 2.621, 10.209], [2.732, 6.909, 7.402], [1.08, 8.639, 11.73], [0.962, 0.732, 5.521], [9.682, 2.889, 14.183], [4.188, 1.654, 13.38], [2.543, 8.249, 12.367], [9.45, 2.54, 5.77], [2.49, 1.681, 7.259], [9.636, 4.59, 19.566], [7.912, 9.303, 6.047], [4.902, 9.569, 11.105], [6.14, 9.268, 10.076], [9.066, 6.73, 6.761], [8.553, 6.176, 10.902], [4.341, 6.862, 7.057], [4.889, 5.607, 6.152], [4.741, 3.076, 12.815], [9.337, 5.275, 6.079], [9.721, 3.711, 9.326], [2.481, 0.81, 15.507], [0.046, 7.358, 7.091], [2.361, 5.135, 10.659], [9.251, 4.787, 10.431], [7.828, 9.237, 7.681], [9.526, 9.466, 23.992], [2.623, 2.844, 17.2], [1.648, 5.97, 21.247], [0.139, 0.716, 23.713], [6.858, 7.716, 25.083], [5.706, 2.466, 25.522], [4.267, 2.464, 24.003], [2.898, 9.458, 25.465], [7.196, 6.217, 20.647], [0.454, 5.966, 25.528], [8.364, 9.372, 16.945], [5.707, 5.969, 25.522], [5.171, 5.539, 18.114], [9.157, 2.532, 21.768], [6.858, 4.217, 25.088], [2.897, 5.961, 25.476], [4.823, 2.422, 18.358], [0.14, 4.214, 23.716], [9.523, 2.466, 23.995], [2.97, 7.719, 21.299], [2.861, 0.714, 23.517], [5.386, 4.214, 23.707], [2.898, 2.456, 25.481], [3.55, 9.56, 21.802], [9.525, 5.966, 23.991], [4.148, 2.247, 21.67], [0.454, 2.463, 25.532], [7.694, 1.295, 17.481], [7.267, 0.599, 14.764], [5.14, 10.205, 18.308], [7.057, 1.086, 20.267], [7.206, 9.994, 18.683], [8.288, 4.328, 21.154], [0.46, 8.211, 15.165], [2.683, 4.237, 21.446], [5.388, 7.712, 23.697], [4.269, 5.962, 24.002], [2.864, 7.702, 23.517], [8.145, 2.47, 25.46], [8.304, 7.717, 21.395], [4.302, 7.435, 19.8], [4.171, 5.979, 21.89], [1.606, 7.711, 25.102], [1.605, 4.211, 25.108], [8.114, 4.216, 23.503], [7.817, 6.183, 17.189], [5.698, 2.533, 20.177], [8.114, 0.72, 23.503], [6.855, 0.717, 25.086], [0.212, 8.208, 17.757], [2.456, 0.902, 21.36], [8.145, 9.467, 25.453], [5.378, 5.722, 20.225], [1.616, 8.267, 19.915], [3.617, 0.932, 17.577], [2.862, 4.204, 23.524], [0.455, 9.464, 25.529], [4.271, 9.462, 23.994], [3.776, 8.419, 11.288], [1.607, 0.712, 25.104], [9.369, 9.364, 21.98], [0.142, 7.717, 23.708], [8.948, 0.622, 21.129], [5.706, 9.466, 25.516], [8.146, 5.97, 25.455], [2.821, 9.47, 17.262], [8.116, 7.714, 23.501], [9.385, 5.627, 14.855], [10.053, 0.301, 14.678], [5.384, 0.716, 23.701], [8.513, 4.3, 17.677], [0.743, 9.938, 18.953], [7.294, 3.725, 19.202], [5.155, 0.091, 14.406], [8.16, 7.769, 14.747], [7.357, 3.634, 16.086], [0.382, 0.282, 17.088], [10.19, 5.721, 17.356], [6.699, 5.646, 14.465], [4.029, 0.384, 10.72], [1.56, 2.709, 21.398], [8.837, 0.984, 16.004], [6.095, 3.31, 13.666], [1.944, 5.184, 18.741], [4.003, 4.19, 19.909], [7.226, 9.028, 20.416], [9.198, 7.471, 16.556], [9.862, 3.039, 16.76], [0.487, 6.259, 19.33], [6.246, 4.022, 21.362], [5.173, 8.97, 15.566], [0.392, 3.964, 14.975], [8.37, 6.242, 12.486], [3.737, 4.339, 12.877], [3.776, 4.31, 17.534], [2.542, 0.638, 19.308], [4.573, 8.122, 17.572], [0.585, 0.317, 20.853], [9.351, 5.919, 21.934], [1.453, 9.769, 15.424], [2.529, 6.686, 12.768], [9.498, 7.389, 19.752], [2.779, 9.211, 13.676], [1.771, 4.879, 15.713]]}, "structure_after_r2SCAN": {"cell_angstrom": [10.5, 10.5, 31.0], "elements": "O O O O O Si Si O Si Si Si O Si Si O O O Si O Si Si O O Si Si Si O O O O O Si O O O O O O O O Si O O O Si O O O O O O O O Si O O O Si Si O Si Si Si O Si O Si O O O O O Hf O O O Hf O Hf O O O O O O O Hf O O O Hf Hf O O O O Hf O O O O O O Hf Hf O Hf O Hf O O Hf O O Hf Hf O O Hf O Hf O Hf O Hf O Hf O O Hf O Hf O O Hf O O O O O O O Hf Hf O U O O O O O O O U O O O O U O U O O U O O U O U O O U O O O O", "tags": "10101100000011110010110100110001001100111010000101011100101101001011011021122222121211221221222121211111111222211122211221121112221212122121121111111111111111111111111111111111", "positions_angstrom": [[9.448, 7.479, 10.457], [6.463, 9.793, 5.468], [6.268, 8.242, 17.964], [7.145, 3.904, 5.849], [9.088, 10.547, 19.163], [9.373, 0.797, 9.253], [5.062, 9.721, 6.306], [4.737, 3.018, 6.392], [2.286, 0.317, 6.385], [1.471, 7.931, 7.654], [6.609, 5.971, 8.741], [3.157, 4.156, 8.122], [2.362, 5.181, 12.273], [8.059, 6.275, 14.011], [1.219, 8.108, 9.235], [4.686, 4.361, 15.719], [5.326, 6.929, 8.366], [5.747, 4.28, 6.583], [3.191, 6.979, 16.819], [3.699, 2.698, 7.582], [0.157, 8.57, 10.361], [4.946, 2.803, 11.236], [3.79, 0.089, 5.75], [6.152, 4.222, 14.988], [8.681, 3.822, 6.417], [6.807, 9.943, 8.735], [10.012, 10.026, 10.029], [5.586, 9.846, 12.562], [4.597, 8.189, 6.196], [6.177, 4.528, 8.134], [0.676, 4.201, 8.76], [3.963, 1.933, 10.286], [8.748, 3.639, 8.036], [8.982, 10.395, 5.529], [1.047, 4.48, 12.898], [7.025, 6.117, 10.288], [1.889, 9.407, 7.097], [8.011, 6.479, 8.02], [9.758, 2.212, 9.958], [7.735, 0.677, 9.253], [2.154, 4.074, 9.442], [4.516, 2.015, 8.8], [4.848, 1.246, 15.893], [9.978, 0.842, 7.745], [9.97, 1.032, 6.129], [5.452, 10.163, 7.845], [8.366, 7.775, 5.706], [2.474, 2.631, 10.198], [2.732, 6.909, 7.402], [1.053, 8.671, 11.71], [0.962, 0.732, 5.521], [9.593, 2.889, 14.111], [3.961, 1.67, 13.32], [2.503, 8.276, 12.355], [9.45, 2.54, 5.77], [2.49, 1.681, 7.259], [9.496, 4.716, 19.494], [7.912, 9.303, 6.047], [4.886, 9.585, 11.094], [6.128, 9.274, 10.077], [9.066, 6.73, 6.761], [8.559, 6.18, 10.872], [4.341, 6.862, 7.057], [4.889, 5.607, 6.152], [4.595, 3.074, 12.794], [9.337, 5.275, 6.079], [9.723, 3.708, 9.32], [2.338, 0.9, 15.442], [0.046, 7.358, 7.091], [2.357, 5.17, 10.623], [9.253, 4.792, 10.415], [7.828, 9.237, 7.681], [9.369, 9.635, 23.87], [2.456, 2.997, 17.066], [1.498, 6.111, 21.144], [-0.018, 0.885, 23.591], [6.701, 7.885, 24.961], [5.55, 2.635, 25.401], [4.11, 2.633, 23.881], [2.741, 9.627, 25.343], [7.049, 6.372, 20.554], [0.297, 6.136, 25.406], [8.23, 9.502, 16.862], [5.55, 6.138, 25.401], [5.02, 5.723, 18.02], [8.989, 2.697, 21.652], [6.702, 4.386, 24.966], [2.74, 6.13, 25.354], [4.634, 2.589, 18.219], [-0.017, 4.383, 23.594], [9.367, 2.635, 23.873], [2.82, 7.892, 21.199], [2.704, 0.884, 23.396], [5.23, 4.383, 23.585], [2.741, 2.626, 25.36], [3.396, 9.73, 21.668], [9.368, 6.135, 23.869], [3.982, 2.439, 21.544], [0.298, 2.632, 25.41], [7.564, 1.41, 17.389], [7.162, 0.66, 14.708], [4.971, 10.342, 18.196], [6.89, 1.23, 20.151], [7.036, 10.122, 18.604], [8.128, 4.491, 21.078], [0.354, 8.265, 15.049], [2.564, 4.363, 21.331], [5.231, 7.881, 23.575], [4.113, 6.131, 23.88], [2.707, 7.871, 23.395], [7.989, 2.639, 25.338], [8.162, 7.887, 21.27], [4.131, 7.604, 19.677], [4.022, 6.152, 21.766], [1.45, 7.88, 24.98], [1.448, 4.38, 24.986], [7.958, 4.385, 23.382], [7.677, 6.279, 17.07], [5.567, 2.697, 20.035], [7.957, 0.889, 23.381], [6.698, 0.886, 24.964], [0.106, 8.37, 17.615], [2.3, 1.074, 21.253], [7.989, 9.636, 25.331], [5.232, 5.894, 20.123], [1.41, 8.404, 19.854], [3.44, 1.087, 17.461], [2.705, 4.373, 23.402], [0.299, 9.633, 25.408], [4.114, 9.632, 23.872], [3.771, 8.433, 11.322], [1.45, 0.881, 24.982], [9.232, 9.517, 21.849], [-0.014, 7.886, 23.586], [8.789, 0.787, 21.035], [5.55, 9.635, 25.394], [7.99, 6.139, 25.333], [2.642, 9.593, 17.206], [7.96, 7.883, 23.379], [9.282, 5.6, 14.857], [9.974, 0.34, 14.637], [5.228, 0.885, 23.579], [8.388, 4.403, 17.583], [0.587, 10.09, 18.893], [7.156, 3.853, 19.098], [5.108, 0.2, 14.34], [8.072, 7.768, 14.676], [7.232, 3.693, 16.035], [0.227, 0.401, 17.004], [10.053, 5.871, 17.335], [6.615, 5.625, 14.318], [3.996, 0.378, 10.69], [1.404, 2.879, 21.298], [8.757, 1.084, 15.966], [5.926, 3.234, 13.704], [1.789, 5.27, 18.68], [3.89, 4.35, 19.774], [7.032, 9.188, 20.348], [9.081, 7.592, 16.504], [9.745, 3.121, 16.694], [0.323, 6.372, 19.309], [6.086, 4.178, 21.237], [4.955, 9.067, 15.535], [0.321, 3.982, 14.862], [8.401, 6.238, 12.46], [3.647, 4.37, 12.862], [3.578, 4.498, 17.453], [2.379, 0.801, 19.191], [4.414, 8.242, 17.488], [0.431, 0.494, 20.758], [9.232, 6.095, 21.789], [1.328, 9.824, 15.349], [2.469, 6.715, 12.76], [9.305, 7.555, 19.57], [2.705, 9.256, 13.66], [1.635, 5.002, 15.587]]}, "run_times": ["melt and quench of 2 cells with the learned potential PET-MAD, 64 runs (176 atoms): 2,322 to 5,152 s each on 4 vCPUs (AMD EPYC, Intel Xeon).", "r²SCAN relaxation, 127 runs (176 atoms): 468 to 9,899 s each on 16 vCPUs (AMD EPYC, Intel Xeon).", "HSE06 single point, 4 runs (176 atoms): 691 to 1,403 s each on 16 vCPUs (AMD EPYC, Intel Xeon)."]}